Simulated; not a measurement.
{"formula": "Cs2UB2O7", "space_group": "C2/c", "property": "Bader charges", "method": {"name": "r²SCAN, with Bader's analysis of the density", "program": "our DFT code", "known_error": "In our tests on over 100 crystals, our DFT code's and VASP's mean charges of an element differed by 0.01 e in the median, and by about 0.3 e at most, in perchlorates, where our DFT code's match a calculation with all the electrons."}, "notes": ["Sites are numbered by element in the order of the structure's list, and are given only where an element's atoms differ by 0.05 e or more.", "A Bader charge is not an oxidation state: in a salt it's usually smaller, and in an alloy it also counts how the atoms share the space.", "Our own script averages the atoms' charges, and gives any maximum of the density on a bond between two like atoms of a non-metal or metalloid to those atoms.", "The values leave out spin–orbit coupling.", "The remaining notes are on the crystal's structure and ground state.", "Where empty 5f levels set the gap, that in r²SCAN can be far narrower than a hybrid functional's, and we haven't tested it against measurement.", "With spin–orbit coupling a gap in r²SCAN is usually too narrow, so it needn't be nearer the real one than the gap without."], "values": {"mean_charges_e": {"Cs": 0.9, "U": 3.07, "B": 2.41, "O": -1.38}, "charges_of_unlike_sites_e": {"O1": -1.65, "O2": -1.5, "O3": -1.48, "O4": -1.04}, "mean_basin_volumes_Å3": {"Cs": 35.9, "U": 14.7, "B": 1.8, "O": 17.2}}, "structure": {"cell": {"a": 13.263, "b": 5.338, "c": 13.371, "beta": 117.17}, "sites": [["Cs", "8f", 0.1023, 0.2199, 0.6504], ["U", "4c", 0.25, 0.25, 0], ["B", "8f", 0.0863, 0.2574, 0.3524], ["O", "4e", 0, 0.1708, 0.25], ["O", "8f", 0.1183, 0.4992, 0.8681], ["O", "8f", 0.1336, 0.0766, 0.4329], ["O", "8f", 0.1896, 0.3034, 0.0982]], "relaxed_in": "r²SCAN", "starting_structure": "a calculated one from the Open Quantum Materials Database"}, "ground_state": {"method": "r²SCAN", "program": "our DFT code", "energy_above_hull_meV_per_atom": 0, "magnetic_order": "none"}, "run_times": {"this_property": ["Our DFT code, r²SCAN single point with Bader charges (24 atoms, 120 k-points): 22 s on 16 vCPUs (Intel Xeon)."]}}